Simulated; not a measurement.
{"formula": "Na2CdGeSe4", "space_group": "C2", "property": "band gap", "method": {"name": "HSE06, without phonons or spin–orbit coupling, but for the values that name the coupling", "program": "dft", "known_error": "In our tests on 150 semiconductors to which it gave 1 to 4 eV, HSE06 missed the measured gap by 0.3 eV on average, and was up to about 1 eV too narrow in ionic ones."}, "notes": ["Coordinates of k are in the reciprocal axes of the conventional cell."], "caution": "The crystal's structure or ground state is in some doubt; see the notes after the results.", "structure": {"cell": {"a": 8.855, "b": 8.877, "c": 6.859, "beta": 129.79}, "sites": [["Na", "2a", 0, 0, 0], ["Na", "2b", 0, 0.2293, 0.5], ["Cd", "2a", 0, 0.4386, 0], ["Ge", "2b", 0, 0.6674, 0.5], ["Se", "4c", 0.2082, 0.5187, 0.4768], ["Se", "4c", 0.2034, 0.7807, 0.9083]], "relaxed_in": "r²SCAN+rVV10", "starting_structure": "a calculated one, made by putting other elements into a structure from the Materials Project or the Crystallography Open Database and relaxing it with the learned potential PET-OMat"}, "values": {"band_gap_eV": 2.43, "gap_type": "indirect, but nearly direct", "valence_top_at": "zone-boundary point k = (1, 0, −0.5)", "conduction_bottom_at": "Γ", "least_direct_gap_eV": 2.45, "least_direct_gap_at": "Γ", "band_gap_with_spin_orbit_eV": 2.41}, "ground_state": {"method": "r²SCAN+rVV10", "program": "dft", "energy_above_hull_meV_per_atom": 20, "band_gap_eV": 1.94, "magnetic_order": "none"}, "notes_on_the_results": {"notes": ["The gap with spin–orbit coupling is HSE06's, less the 0.02 eV that the coupling takes from the gap in r²SCAN on this structure.", "The remaining notes are on the crystal's structure and ground state.", "The crystal's relaxation moved far from the starting structure."]}, "run_times": {"this_property": ["HSE06 single point with band energies (8 atoms, 48 k-points, bands at 4 k-points): 23 s on 16 vCPUs (AMD EPYC).", "r²SCAN single point, 2 runs (8 atoms): 16 s (48 k-points) and 29 s (200 k-points) on 4 vCPUs (Intel Xeon).", "r²SCAN single point with band energies, 2 runs (8 atoms, 48 k-points): 29 s (bands at 20 k-points) and 60 s (bands at 106 k-points) on 4 vCPUs (Intel Xeon).", "r²SCAN+SOC single point with band energies (8 atoms, 48 k-points, with a search for the band edges over many further k-points): 50 s on 16 vCPUs (Intel Xeon).", "Together these used 28 vCPU-minutes.", "Of these, the runs added for a study of the band edges with spin–orbit coupling (methods run: r²SCAN, r²SCAN+SOC) used 22 vCPU-minutes.", "A calculation may also rest on runs that weren't added for it."]}}